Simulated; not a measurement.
{"formula": "Mg2SnN", "space_group": "R-3m", "property": "optical response and colour of a metal", "method": {"name": "r²SCAN", "program": "dft", "known_error": "In our tests on 21 metals, its reflectance near 633 nm missed the measured one by 4 percentage points in the median, but by 19 to 28 in copper, TiN and AuAl₂, and in an earlier test by 38 in VN."}, "notes": ["The spectrum is that of independent particles, without local fields or spin–orbit coupling. The free electrons' damping isn't calculated, but taken as 0.1 eV. The transitions between bands are smeared by 0.1 eV, and their lifetimes, which would smooth peaks and dips, are left out.", "The lowest plasmon is taken as the first energy at which ε₁ rises through zero with an ε₂ under 2, or under 5 if that zero is sharp. The strongest peak of energy loss can lie far higher. Over 8 eV ε₁ often grazes zero, so the plasmon can be many eV wide, and another zero could have counted. Its energy hasn't been tested against measurement."], "structure": {"cell": {"a": 3.229, "c": 22.382}, "sites": [["Mg", "6c", 0, 0, 0.2121], ["Sn", "3a", 0, 0, 0], ["N", "3b", 0, 0, 0.5]], "relaxed_in": "r²SCAN", "starting_structure": "a calculated one from the Alexandria database"}, "values": {"unscreened_plasma_energy_of_free_electrons_eV": 6.03, "least_unscreened_plasma_energy_over_polarisations_eV": 2.34, "polarisation_of_plasmon_and_onset": "across c", "lowest_plasmon_eV": 13.46, "interband_onset_eV": null, "reflectance_percent": {"450 nm": 61, "550 nm": 58, "633 nm": 63, "650 nm": 63}, "permittivity_at_633_nm": {"ε1": -7.3, "ε2": 6.9}, "interband_ε2": {"0.5 eV": 39, "0.75 eV": 29, "1 eV": 11, "1.25 eV": 5.5, "1.5 eV": 10, "2 eV": 6.1, "3 eV": 5.6, "5 eV": 6.0}, "plasmonic_quality_−ε1/ε2_at_633_nm": 1.1, "colour_CIELAB": {"L*": 82, "a*": 3, "b*": -1, "C*": 3}, "sunlight_absorbed_by_an_opaque_piece_percent": 37, "daylight_through_a_10_nm_film_percent": 36, "width_of_hyperbolic_range_eV": 2.3, "absorption_of_a_small_sphere_in_water_um2_per_um3": {"400 to 700 nm": 18, "700 to 1350 nm": 2.9}, "mean_interband_ε2_from_800_to_2500_nm": 17}, "ground_state": {"method": "r²SCAN", "program": "dft", "energy_above_hull_meV_per_atom": 57, "magnetic_order": "none"}, "notes_on_the_results": {"notes": ["A reflectance is a flat surface's at normal incidence, and the colour is that of its mirror reflection in daylight. They and ε are means over polarisations. The film is free-standing, and the sunlight is AM1.5G. The sphere is far smaller than the wavelength, and a value for a range is a mean over photon energy.", "The crystal is so anisotropic that the film is calculated from the whole tensor of ε, and not from its mean. The film's value is the daylight that passes through flat grains which are much wider than the wavelength, averaged over all their orientations, for unpolarised light that falls face on. A single crystal 10 nm thick would pass 25 to 47%, depending on its orientation. A film whose grains are far smaller than its thickness would pass 38%, by Bruggeman's effective medium. We haven't tested either model of the grains against a measured film, and grains of a size between them can give a value outside both.", "The free electrons' plasma energy is 6.03 eV (7.2 across c and 2.3 along c). The plasmon is given for light polarised across c, where the crystal conducts best. With the transitions between bands, the lowest plasmon lies at 13.46 eV, where that polarisation's ε₁ rises through zero and ε₂, with the free electrons' part, is 0.74.", "Up to 8 eV, the mean ε₂ of the transitions between bands has local peaks of 11 at 1.6 eV and 9.8 at 3.8 eV. For light polarised across c, the ε₂ of the transitions between bands is already over 1 at 0.3 eV, the lowest energy that is looked at, so no onset is given. A clear window, in which it stays under 1 just above the plasmon, is looked for only where the plasmon lies under 5 eV.", "At 633 nm, by axis, ε is −16 + 9.5i across c and 11 + 1.7i along c. Depending on the polarisation, it reflects 80% across c and 29% along c, a contrast of 51 points.", "The absorption of a small sphere of it in water has no strong, clear peak between 0.5 and 5 eV, but rises to 106 μm² per μm³ by 5 eV. The sphere's plasmon needs ε₁ near −3.5 and a small ε₂.", "From 0.91 eV to 3.21 eV the crystal is hyperbolic: ε₁ is negative for one polarisation and positive for another, and in both larger in size than ε₂. The loss matters least at 1.25 eV, where ε is −34 + 10i across c and 6.4 + 1.9i along c. Its lower end is set by the positive ε₁, and just beyond it ε is 3.3 + 3.3i along c. Its upper end is set by the negative ε₁, and just beyond it ε is −4.2 + 4.2i across c."]}, "run_times": {"this_property": ["r²SCAN single point with independent-particle optics (4 atoms, 1,024 k-points, 41 bands, k·p interpolation between the k-points): 21 s on 4 vCPUs (AMD EPYC)."]}}